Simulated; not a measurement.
{"series": "A molecule breaks one of a surface atom's bonds (the etchant: HF; the proton's relay: none; the surface: β-Si₃N₄(0001) with 6.0 OH and 6.0 NH per nm²; the site: 1; the bond: to *N (a back bond); the atom's bonds to the solid: 3)", "what_changes": "the atom's end groups", "about": "These values are gathered from the members' own records, and the series may have further members that aren't given here. A pair of members is compared in the methods that have both. The methods disagree on it if two put it in opposite orders, each by more than any stated margin, and it's otherwise too close to tell if one is within that margin. Signs are counted likewise. A percentage is null where the mean size is within the margin. Agreement between methods doesn't show that they're right.", "quantities": [{"quantity": "the barrier from the lowest earlier minimum on the surface to the saddle, in eV", "methods_and_checks": ["Plane-wave PAW DFT on slabs in VASP 6.6.1, with no zero-point terms. A learned potential proposed the structures, r²SCAN+rVV10 converged them, and any other method is a single point on those. Where 17 saddles from the same search were set against experiments, mostly for small molecules on silicon and metals, r²SCAN+rVV10's energy from the gas was off by 0.38 eV on average (70% of their mean size), and too low in 16. Against seven measured activation energies of eliminations from silanes, halodisilanes and germanes in the gas, r²SCAN+rVV10 with zero-point terms was off by 0.18 eV on average (8%), and missed our mark on the changes between like reactions (0.28 eV off, or about 100% of their mean size). On those molecules ωB97M-V (7%) and CCSD(T) (5%) met our marks. The highest step of one atom's removal didn't predict the measured activation energies of eight whole etches of Si and SiO₂, and missed our mark. Three of those, all by halogens or their atoms, had a stage for which no path to a stable product was found, and the other five were off by 0.8 eV on average (about 80%). These checks, and any counts of repeated searches, are from calculations in our DFT code, another code. The quickest 26 of 28 steps that were searched afresh in both codes had the same sort of outcome, though in one a search found only a part of the path. Their r²SCAN+rVV10 barriers and other energies differed by a mean 0.018 eV (under 2%), and by at most 0.05 eV but for two reaction energies (0.13 and 0.28 eV), whose searches probably found different products. The other 2 weren't compared. RPBE has no dispersion term, so can put a state that dispersion binds, as it does a large adsorbed molecule, far too high. The methods' agreement is therefore also counted without it. A value “on a cluster” is a hybrid's on the slab, corrected to the named method on a cluster that is cut from it, and so isn't independent of that hybrid's."], "members": [{"member": "(OH)", "note": "Its own record lists a doubt.", "r²SCAN+rVV10": 1.22, "CCSD(T) on a cluster": 1.36, "HSE06-D3(BJ)": 1.31, "rev-vdW-DF2": 1.17, "RPBE": 1.35, "ωB97M-V on a cluster": 1.28}, {"member": "F", "note": "Its own record lists a doubt. Its saddle is very loose, or another motion's.", "r²SCAN+rVV10": 1.27, "CCSD(T) on a cluster": 1.42, "HSE06-D3(BJ)": 1.41, "rev-vdW-DF2": 1.28, "RPBE": 1.45, "ωB97M-V on a cluster": 1.34}], "agreement": {"margin": 0.03, "all methods but CCSD(T) on a cluster and RPBE and ωB97M-V on a cluster": {"on_each_member's_sign": {"agree": 2, "disagree": 0}, "on_each_pair's_order": {"agree": 1, "disagree": 0}}, "all methods": {"on_each_member's_sign": {"agree": 2, "disagree": 0}, "on_each_pair's_order": {"agree": 1, "disagree": 0}}, "HSE06-D3(BJ) against r²SCAN+rVV10": {"on_each_member's_sign": {"agree": 2, "disagree": 0}, "on_each_pair's_order": {"agree": 1, "disagree": 0}, "mean_difference": 0.115, "mean_absolute_difference_as_percent_of_the_mean_size": 9.2, "mean_absolute_difference_in_changes_between_members_as_percent_of_their_mean_size": 100.0}, "rev-vdW-DF2 against r²SCAN+rVV10": {"on_each_member's_sign": {"agree": 2, "disagree": 0}, "on_each_pair's_order": {"agree": 1, "disagree": 0}, "mean_difference": -0.02, "mean_absolute_difference_as_percent_of_the_mean_size": 2.4, "mean_absolute_difference_in_changes_between_members_as_percent_of_their_mean_size": 120.0}, "CCSD(T) on a cluster against r²SCAN+rVV10": {"on_each_member's_sign": {"agree": 2, "disagree": 0}, "on_each_pair's_order": {"agree": 1, "disagree": 0}, "mean_difference": 0.145, "mean_absolute_difference_as_percent_of_the_mean_size": 11.6, "mean_absolute_difference_in_changes_between_members_as_percent_of_their_mean_size": 20.0}, "RPBE against r²SCAN+rVV10": {"on_each_member's_sign": {"agree": 2, "disagree": 0}, "on_each_pair's_order": {"agree": 1, "disagree": 0}, "mean_difference": 0.155, "mean_absolute_difference_as_percent_of_the_mean_size": 12.4, "mean_absolute_difference_in_changes_between_members_as_percent_of_their_mean_size": 100.0}, "ωB97M-V on a cluster against r²SCAN+rVV10": {"on_each_member's_sign": {"agree": 2, "disagree": 0}, "on_each_pair's_order": {"agree": 1, "disagree": 0}, "mean_difference": 0.065, "mean_absolute_difference_as_percent_of_the_mean_size": 5.2, "mean_absolute_difference_in_changes_between_members_as_percent_of_their_mean_size": 20.0}}}, {"quantity": "the largest rise on the whole way from the reactants to the products, any desorption included, in eV", "methods_and_checks": ["Plane-wave PAW DFT on slabs in VASP 6.6.1, with no zero-point terms. A learned potential proposed the structures, r²SCAN+rVV10 converged them, and any other method is a single point on those. Where 17 saddles from the same search were set against experiments, mostly for small molecules on silicon and metals, r²SCAN+rVV10's energy from the gas was off by 0.38 eV on average (70% of their mean size), and too low in 16. Against seven measured activation energies of eliminations from silanes, halodisilanes and germanes in the gas, r²SCAN+rVV10 with zero-point terms was off by 0.18 eV on average (8%), and missed our mark on the changes between like reactions (0.28 eV off, or about 100% of their mean size). On those molecules ωB97M-V (7%) and CCSD(T) (5%) met our marks. The highest step of one atom's removal didn't predict the measured activation energies of eight whole etches of Si and SiO₂, and missed our mark. Three of those, all by halogens or their atoms, had a stage for which no path to a stable product was found, and the other five were off by 0.8 eV on average (about 80%). These checks, and any counts of repeated searches, are from calculations in our DFT code, another code. The quickest 26 of 28 steps that were searched afresh in both codes had the same sort of outcome, though in one a search found only a part of the path. Their r²SCAN+rVV10 barriers and other energies differed by a mean 0.018 eV (under 2%), and by at most 0.05 eV but for two reaction energies (0.13 and 0.28 eV), whose searches probably found different products. The other 2 weren't compared. RPBE has no dispersion term, so can put a state that dispersion binds, as it does a large adsorbed molecule, far too high. The methods' agreement is therefore also counted without it. A value “on a cluster” is a hybrid's on the slab, corrected to the named method on a cluster that is cut from it, and so isn't independent of that hybrid's."], "members": [{"member": "(OH)", "note": "Its own record lists a doubt.", "r²SCAN+rVV10": 1.22, "CCSD(T) on a cluster": 1.36, "HSE06-D3(BJ)": 1.31, "rev-vdW-DF2": 1.17, "RPBE": 1.35, "ωB97M-V on a cluster": 1.28}, {"member": "F", "note": "Its own record lists a doubt. Its saddle is very loose, or another motion's.", "r²SCAN+rVV10": 1.27, "CCSD(T) on a cluster": 1.42, "HSE06-D3(BJ)": 1.41, "rev-vdW-DF2": 1.28, "RPBE": 1.45, "ωB97M-V on a cluster": 1.34}], "agreement": {"margin": 0.03, "all methods but CCSD(T) on a cluster and RPBE and ωB97M-V on a cluster": {"on_each_member's_sign": {"agree": 2, "disagree": 0}, "on_each_pair's_order": {"agree": 1, "disagree": 0}}, "all methods": {"on_each_member's_sign": {"agree": 2, "disagree": 0}, "on_each_pair's_order": {"agree": 1, "disagree": 0}}, "HSE06-D3(BJ) against r²SCAN+rVV10": {"on_each_member's_sign": {"agree": 2, "disagree": 0}, "on_each_pair's_order": {"agree": 1, "disagree": 0}, "mean_difference": 0.115, "mean_absolute_difference_as_percent_of_the_mean_size": 9.2, "mean_absolute_difference_in_changes_between_members_as_percent_of_their_mean_size": 100.0}, "rev-vdW-DF2 against r²SCAN+rVV10": {"on_each_member's_sign": {"agree": 2, "disagree": 0}, "on_each_pair's_order": {"agree": 1, "disagree": 0}, "mean_difference": -0.02, "mean_absolute_difference_as_percent_of_the_mean_size": 2.4, "mean_absolute_difference_in_changes_between_members_as_percent_of_their_mean_size": 120.0}, "CCSD(T) on a cluster against r²SCAN+rVV10": {"on_each_member's_sign": {"agree": 2, "disagree": 0}, "on_each_pair's_order": {"agree": 1, "disagree": 0}, "mean_difference": 0.145, "mean_absolute_difference_as_percent_of_the_mean_size": 11.6, "mean_absolute_difference_in_changes_between_members_as_percent_of_their_mean_size": 20.0}, "RPBE against r²SCAN+rVV10": {"on_each_member's_sign": {"agree": 2, "disagree": 0}, "on_each_pair's_order": {"agree": 1, "disagree": 0}, "mean_difference": 0.155, "mean_absolute_difference_as_percent_of_the_mean_size": 12.4, "mean_absolute_difference_in_changes_between_members_as_percent_of_their_mean_size": 100.0}, "ωB97M-V on a cluster against r²SCAN+rVV10": {"on_each_member's_sign": {"agree": 2, "disagree": 0}, "on_each_pair's_order": {"agree": 1, "disagree": 0}, "mean_difference": 0.065, "mean_absolute_difference_as_percent_of_the_mean_size": 5.2, "mean_absolute_difference_in_changes_between_members_as_percent_of_their_mean_size": 20.0}}}, {"quantity": "the saddle's energy from the gas, in eV", "methods_and_checks": ["Plane-wave PAW DFT on slabs in VASP 6.6.1, with no zero-point terms. A learned potential proposed the structures, r²SCAN+rVV10 converged them, and any other method is a single point on those. Where 17 saddles from the same search were set against experiments, mostly for small molecules on silicon and metals, r²SCAN+rVV10's energy from the gas was off by 0.38 eV on average (70% of their mean size), and too low in 16. Against seven measured activation energies of eliminations from silanes, halodisilanes and germanes in the gas, r²SCAN+rVV10 with zero-point terms was off by 0.18 eV on average (8%), and missed our mark on the changes between like reactions (0.28 eV off, or about 100% of their mean size). On those molecules ωB97M-V (7%) and CCSD(T) (5%) met our marks. The highest step of one atom's removal didn't predict the measured activation energies of eight whole etches of Si and SiO₂, and missed our mark. Three of those, all by halogens or their atoms, had a stage for which no path to a stable product was found, and the other five were off by 0.8 eV on average (about 80%). These checks, and any counts of repeated searches, are from calculations in our DFT code, another code. The quickest 26 of 28 steps that were searched afresh in both codes had the same sort of outcome, though in one a search found only a part of the path. Their r²SCAN+rVV10 barriers and other energies differed by a mean 0.018 eV (under 2%), and by at most 0.05 eV but for two reaction energies (0.13 and 0.28 eV), whose searches probably found different products. The other 2 weren't compared. RPBE has no dispersion term, so can put a state that dispersion binds, as it does a large adsorbed molecule, far too high. The methods' agreement is therefore also counted without it. A value “on a cluster” is a hybrid's on the slab, corrected to the named method on a cluster that is cut from it, and so isn't independent of that hybrid's."], "members": [{"member": "(OH)", "note": "Its own record lists a doubt.", "r²SCAN+rVV10": 0.67, "CCSD(T) on a cluster": 0.94, "HSE06-D3(BJ)": 0.84, "rev-vdW-DF2": 0.69, "RPBE": 1.12, "ωB97M-V on a cluster": 0.82}, {"member": "F", "note": "Its own record lists a doubt. Its saddle is very loose, or another motion's.", "r²SCAN+rVV10": 0.65, "CCSD(T) on a cluster": 0.91, "HSE06-D3(BJ)": 0.85, "rev-vdW-DF2": 0.7, "RPBE": 1.15, "ωB97M-V on a cluster": 0.8}], "agreement": {"margin": 0.03, "all methods but CCSD(T) on a cluster and RPBE and ωB97M-V on a cluster": {"on_each_member's_sign": {"agree": 2, "disagree": 0}, "on_each_pair's_order": {"agree": 0, "disagree": 0, "too_close_to_tell": 1}}, "all methods": {"on_each_member's_sign": {"agree": 2, "disagree": 0}, "on_each_pair's_order": {"agree": 0, "disagree": 0, "too_close_to_tell": 1}}, "HSE06-D3(BJ) against r²SCAN+rVV10": {"on_each_member's_sign": {"agree": 2, "disagree": 0}, "on_each_pair's_order": {"agree": 0, "disagree": 0, "too_close_to_tell": 1}, "mean_difference": 0.185, "mean_absolute_difference_as_percent_of_the_mean_size": 28.0, "mean_absolute_difference_in_changes_between_members_as_percent_of_their_mean_size": null}, "rev-vdW-DF2 against r²SCAN+rVV10": {"on_each_member's_sign": {"agree": 2, "disagree": 0}, "on_each_pair's_order": {"agree": 0, "disagree": 0, "too_close_to_tell": 1}, "mean_difference": 0.035, "mean_absolute_difference_as_percent_of_the_mean_size": 5.3, "mean_absolute_difference_in_changes_between_members_as_percent_of_their_mean_size": null}, "CCSD(T) on a cluster against r²SCAN+rVV10": {"on_each_member's_sign": {"agree": 2, "disagree": 0}, "on_each_pair's_order": {"agree": 0, "disagree": 0, "too_close_to_tell": 1}, "mean_difference": 0.265, "mean_absolute_difference_as_percent_of_the_mean_size": 40.2, "mean_absolute_difference_in_changes_between_members_as_percent_of_their_mean_size": null}, "RPBE against r²SCAN+rVV10": {"on_each_member's_sign": {"agree": 2, "disagree": 0}, "on_each_pair's_order": {"agree": 0, "disagree": 0, "too_close_to_tell": 1}, "mean_difference": 0.475, "mean_absolute_difference_as_percent_of_the_mean_size": 72.0, "mean_absolute_difference_in_changes_between_members_as_percent_of_their_mean_size": null}, "ωB97M-V on a cluster against r²SCAN+rVV10": {"on_each_member's_sign": {"agree": 2, "disagree": 0}, "on_each_pair's_order": {"agree": 0, "disagree": 0, "too_close_to_tell": 1}, "mean_difference": 0.15, "mean_absolute_difference_as_percent_of_the_mean_size": 22.7, "mean_absolute_difference_in_changes_between_members_as_percent_of_their_mean_size": null}}}, {"quantity": "the adsorption energy, in eV", "methods_and_checks": ["Plane-wave PAW DFT on slabs in VASP 6.6.1, with no zero-point terms. A learned potential proposed the structures, r²SCAN+rVV10 converged them, and any other method is a single point on those. Where 17 saddles from the same search were set against experiments, mostly for small molecules on silicon and metals, r²SCAN+rVV10's energy from the gas was off by 0.38 eV on average (70% of their mean size), and too low in 16. Against seven measured activation energies of eliminations from silanes, halodisilanes and germanes in the gas, r²SCAN+rVV10 with zero-point terms was off by 0.18 eV on average (8%), and missed our mark on the changes between like reactions (0.28 eV off, or about 100% of their mean size). On those molecules ωB97M-V (7%) and CCSD(T) (5%) met our marks. The highest step of one atom's removal didn't predict the measured activation energies of eight whole etches of Si and SiO₂, and missed our mark. Three of those, all by halogens or their atoms, had a stage for which no path to a stable product was found, and the other five were off by 0.8 eV on average (about 80%). These checks, and any counts of repeated searches, are from calculations in our DFT code, another code. The quickest 26 of 28 steps that were searched afresh in both codes had the same sort of outcome, though in one a search found only a part of the path. Their r²SCAN+rVV10 barriers and other energies differed by a mean 0.018 eV (under 2%), and by at most 0.05 eV but for two reaction energies (0.13 and 0.28 eV), whose searches probably found different products. The other 2 weren't compared. RPBE has no dispersion term, so can put a state that dispersion binds, as it does a large adsorbed molecule, far too high. The methods' agreement is therefore also counted without it. A value “on a cluster” is a hybrid's on the slab, corrected to the named method on a cluster that is cut from it, and so isn't independent of that hybrid's."], "members": [{"member": "(OH)", "note": "Its own record lists a doubt.", "r²SCAN+rVV10": -0.55, "CCSD(T) on a cluster": -0.42, "HSE06-D3(BJ)": -0.47, "rev-vdW-DF2": -0.48, "RPBE": -0.23, "ωB97M-V on a cluster": -0.46}, {"member": "F", "note": "Its own record lists a doubt.", "r²SCAN+rVV10": -0.63, "CCSD(T) on a cluster": -0.51, "HSE06-D3(BJ)": -0.56, "rev-vdW-DF2": -0.58, "RPBE": -0.3, "ωB97M-V on a cluster": -0.54}], "agreement": {"margin": 0.03, "all methods but CCSD(T) on a cluster and RPBE and ωB97M-V on a cluster": {"on_each_member's_sign": {"agree": 2, "disagree": 0}, "on_each_pair's_order": {"agree": 1, "disagree": 0}}, "all methods": {"on_each_member's_sign": {"agree": 2, "disagree": 0}, "on_each_pair's_order": {"agree": 1, "disagree": 0}}, "HSE06-D3(BJ) against r²SCAN+rVV10": {"on_each_member's_sign": {"agree": 2, "disagree": 0}, "on_each_pair's_order": {"agree": 1, "disagree": 0}, "mean_difference": 0.075, "mean_absolute_difference_as_percent_of_the_mean_size": 12.7, "mean_absolute_difference_in_changes_between_members_as_percent_of_their_mean_size": 12.5}, "rev-vdW-DF2 against r²SCAN+rVV10": {"on_each_member's_sign": {"agree": 2, "disagree": 0}, "on_each_pair's_order": {"agree": 1, "disagree": 0}, "mean_difference": 0.06, "mean_absolute_difference_as_percent_of_the_mean_size": 10.2, "mean_absolute_difference_in_changes_between_members_as_percent_of_their_mean_size": 25.0}, "CCSD(T) on a cluster against r²SCAN+rVV10": {"on_each_member's_sign": {"agree": 2, "disagree": 0}, "on_each_pair's_order": {"agree": 1, "disagree": 0}, "mean_difference": 0.125, "mean_absolute_difference_as_percent_of_the_mean_size": 21.2, "mean_absolute_difference_in_changes_between_members_as_percent_of_their_mean_size": 12.5}, "RPBE against r²SCAN+rVV10": {"on_each_member's_sign": {"agree": 2, "disagree": 0}, "on_each_pair's_order": {"agree": 1, "disagree": 0}, "mean_difference": 0.325, "mean_absolute_difference_as_percent_of_the_mean_size": 55.1, "mean_absolute_difference_in_changes_between_members_as_percent_of_their_mean_size": 12.5}, "ωB97M-V on a cluster against r²SCAN+rVV10": {"on_each_member's_sign": {"agree": 2, "disagree": 0}, "on_each_pair's_order": {"agree": 1, "disagree": 0}, "mean_difference": 0.09, "mean_absolute_difference_as_percent_of_the_mean_size": 15.3, "mean_absolute_difference_in_changes_between_members_as_percent_of_their_mean_size": 0.0}}}, {"quantity": "the reaction energy, in eV", "methods_and_checks": ["Plane-wave PAW DFT on slabs in VASP 6.6.1, with no zero-point terms. A learned potential proposed the structures, r²SCAN+rVV10 converged them, and any other method is a single point on those. Where 17 saddles from the same search were set against experiments, mostly for small molecules on silicon and metals, r²SCAN+rVV10's energy from the gas was off by 0.38 eV on average (70% of their mean size), and too low in 16. Against seven measured activation energies of eliminations from silanes, halodisilanes and germanes in the gas, r²SCAN+rVV10 with zero-point terms was off by 0.18 eV on average (8%), and missed our mark on the changes between like reactions (0.28 eV off, or about 100% of their mean size). On those molecules ωB97M-V (7%) and CCSD(T) (5%) met our marks. The highest step of one atom's removal didn't predict the measured activation energies of eight whole etches of Si and SiO₂, and missed our mark. Three of those, all by halogens or their atoms, had a stage for which no path to a stable product was found, and the other five were off by 0.8 eV on average (about 80%). These checks, and any counts of repeated searches, are from calculations in our DFT code, another code. The quickest 26 of 28 steps that were searched afresh in both codes had the same sort of outcome, though in one a search found only a part of the path. Their r²SCAN+rVV10 barriers and other energies differed by a mean 0.018 eV (under 2%), and by at most 0.05 eV but for two reaction energies (0.13 and 0.28 eV), whose searches probably found different products. The other 2 weren't compared. RPBE has no dispersion term, so can put a state that dispersion binds, as it does a large adsorbed molecule, far too high. The methods' agreement is therefore also counted without it. A value “on a cluster” is a hybrid's on the slab, corrected to the named method on a cluster that is cut from it, and so isn't independent of that hybrid's."], "members": [{"member": "(OH)", "note": "Its own record lists a doubt. It's to the lowest product found, which is at another bond or site than the path. The path's own is -0.15 eV in r²SCAN+rVV10.", "r²SCAN+rVV10": -0.35, "HSE06-D3(BJ)": -0.16, "rev-vdW-DF2": -0.19, "RPBE": 0.01}, {"member": "F", "note": "Its own record lists a doubt. It's to the lowest product found, which is at another bond or site than the path. The path's own is +0.08 eV in r²SCAN+rVV10.", "r²SCAN+rVV10": -0.28, "HSE06-D3(BJ)": -0.1, "rev-vdW-DF2": -0.14, "RPBE": 0.12}], "agreement": {"margin": 0.03, "all methods but RPBE": {"on_each_member's_sign": {"agree": 2, "disagree": 0}, "on_each_pair's_order": {"agree": 1, "disagree": 0}}, "all methods": {"on_each_member's_sign": {"agree": 0, "disagree": 1, "too_close_to_tell": 1}, "on_each_pair's_order": {"agree": 1, "disagree": 0}}, "HSE06-D3(BJ) against r²SCAN+rVV10": {"on_each_member's_sign": {"agree": 2, "disagree": 0}, "on_each_pair's_order": {"agree": 1, "disagree": 0}, "mean_difference": 0.185, "mean_absolute_difference_as_percent_of_the_mean_size": 58.7, "mean_absolute_difference_in_changes_between_members_as_percent_of_their_mean_size": 14.3}, "rev-vdW-DF2 against r²SCAN+rVV10": {"on_each_member's_sign": {"agree": 2, "disagree": 0}, "on_each_pair's_order": {"agree": 1, "disagree": 0}, "mean_difference": 0.15, "mean_absolute_difference_as_percent_of_the_mean_size": 47.6, "mean_absolute_difference_in_changes_between_members_as_percent_of_their_mean_size": 28.6}, "RPBE against r²SCAN+rVV10": {"on_each_member's_sign": {"agree": 0, "disagree": 1, "too_close_to_tell": 1}, "on_each_pair's_order": {"agree": 1, "disagree": 0}, "mean_difference": 0.38, "mean_absolute_difference_as_percent_of_the_mean_size": 120.6, "mean_absolute_difference_in_changes_between_members_as_percent_of_their_mean_size": 57.1}}}]}